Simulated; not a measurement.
{"formula": "Ca2AlO4", "space_group": "I4/mmm", "property": "magnetic moments under pressure", "method": {"name": "r²SCAN, from cells of slightly less and more volume with the shape and atoms relaxed, at 0 K", "program": "dft", "known_error": "In our tests of r²SCAN on three strongly magnetic metals, the net moment's fall with pressure was within 12% of the measured one in two of them, but three times too small in YFe₂, and in 29 crystals whose d ln m/d ln V was 1 or more, another meta-GGA found no magnetic order in half, and typically differed by a factor of two in the rest."}, "notes": ["The remaining notes are on the crystal's structure and ground state.", "r²SCAN can give a metal moments that are too large, or that the real one lacks, and can choose the wrong order."], "caution": "The crystal's structure or ground state is in some doubt; see the notes after the results.", "values": {"log_moment_slope_with_log_volume": 0.19, "hydrostatic_bulk_modulus_GPa": 142}, "structure": {"cell": {"a": 3.699, "c": 11.729}, "sites": [["Ca", "4e", 0, 0, 0.3575], ["Al", "2a", 0, 0, 0], ["O", "4c", 0, 0.5, 0], ["O", "4e", 0, 0, 0.1629]], "relaxed_in": "r²SCAN", "starting_structure": "a calculated one from the Alexandria database"}, "ground_state": {"method": "r²SCAN", "program": "dft", "energy_above_hull_meV_per_atom": 86, "magnetic_order": "ferromagnetic"}, "notes_on_the_results": {"notes": ["With 2% less and more volume (steps of 0.02 in ln V), and the shape and atoms relaxed, in the same magnetic order, the pressure changes by +2.96 and −2.71 GPa, which is a bulk modulus of 142 GPa. Each 1% of volume changes a by 0.39% and c by 0.22%.", "The integral of the spin density's size, which is 0.16 μB per atom, changes by −0.38% when squeezed and by +0.38% when stretched, so d ln m/d ln V is 0.19. The net moment doesn't change.", "The remaining notes are on the crystal's structure and ground state.", "The crystal's carriers and moments are those of holes in its anions' p bands. A functional without exact exchange spreads such holes too far, and so can a hybrid on the same symmetric structure. A real crystal would probably trap them, on single anions or in bonds between two, and not be a magnetic metal."]}, "run_times": {"this_property": ["r²SCAN relaxation in a fixed cell, 5 runs (7 atoms, 1,125 k-points, spin-polarised): from 8 s (2 steps) to 13 s (4 steps) on 16 vCPUs (AMD EPYC), summing to 52 s."]}}